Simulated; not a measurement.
{"title": "Selective deposition: binding and first reactions of Hf(NEtMe)₄ [tetrakis(ethylmethylamido)hafnium] on 4H-SiC(0001), with one OH on each top Si atom", "notation": "A star marks what is bound to the surface. NEtMe is ethylmethylamido.", "series": [{"series": "Selective deposition: Hf(NEtMe)₄ [tetrakis(ethylmethylamido)hafnium] on each surface", "what_changes": "the surface"}, {"series": "Selective deposition: each precursor on 4H-SiC(0001), with one OH on each top Si atom", "what_changes": "the precursor"}], "method": {"slab": "The slab was cut from the bulk crystal, with 4 bilayers and an H-capped back. The lowest bilayer and its H are held. The best arrangements from annealing with the learned potential PET-MAD-S were at most 0.01 eV lower in DFT. Its pattern was then repeated in a wider cell. For this record DFT relaxed all but the 66 held atoms of the slab's 242 (Si₈₈C₈₈H₄₄O₂₂), in a periodic cell of 14.09 by 13.40 Å at 107° (1.80 nm²) that is 35 Å high.", "dft": "Plane-wave PAW DFT, with a cutoff of 540 eV (around which the plane waves fade out), the Γ point alone, Gaussian smearing of 0.01 eV and a dipole correction. Each gas is one molecule in a box, at the same cutoff. Structures were converged on r²SCAN+rVV10's own forces, to 0.03 eV/Å unless a doubt says otherwise, by our optimiser, in which a learned potential only chooses the next point. Each energy is then a single point with a search for lower electronic states, magnetic ones included. The values in HSE06-D3(BJ), optB88-vdW, rev-vdW-DF2 and ωB97M-V are such single points on r²SCAN+rVV10's structures, and not those methods' own minima or saddles.", "search_for_poses": "Poses of the whole molecule were proposed by the learned potential PET-MAD-S 1.6.0 and another learned potential, from 240 starts and by brief heating. DFT relaxed 7 of the lowest. The bound state is the lowest that stayed whole, of those and of the reactions' own starts, and a lower one may exist.", "search_for_reactions": "The sorts of reaction were chosen by rule, from the molecule's groups and the face's sites. Each was searched with the potential PET-MAD (PET-MAD-S 1.6, learned from r²SCAN without spin), with D3(BJ) added, from many docked starts at a few sites of each kind and from the lowest poses, by climbing from half-made bonds and by driving them. A second search with a learned potential proposed further paths. DFT followed the likeliest paths of the likeliest sorts, going by their tops and by how firmly their products are held. A product is its own path's, and a lower one may lie at another site. A saddle has a negative curvature in DFT, and was followed down on both sides. No barrier was searched for between the gas, the bound state and a path's own start. A lower path, or another reaction altogether, may exist.", "warnings": "The optimiser's points go through the program's interface for dynamics, which can warn of a trajectory's energy whenever the search jumps to an unrelated structure. A real change of electronic state at a given structure shows against its single point, and is then listed as a doubt.", "states": "All of these are r²SCAN+rVV10's, unless a key names another method. An atom's number is its place in the cell, and a bonded neighbour is any atom within about 1.3 times the sum of the covalent radii, which at a saddle can be a mere contact. Energies count from the surface before the step, with any arriving gas far away. An imaginary wavenumber is from DFT's curvature along a direction that the optimiser's model gave, so its size is a lower limit. A slab's gap and edges are those of the whole thin slab at its k-points, surface states and underside included, so they aren't the material's own. Where a molecule has no bound empty level, its LUMO is a state of its box. The dipole is the whole cell's, and is positive where its positive end is on top. Lists of vibrations hold the other atoms still, and so can give a smaller imaginary one. Positions are those of the molecule and the atoms that hold it, with the vacuum along +z."}, "known_errors": ["This method's transition states missed our check against measurements: r²SCAN+rVV10 put 18 of 19, mostly of small molecules on silicon and metals, lower against the gas than experiments do, and was off by 0.38 eV on average (76% of their mean size, or 3.7 decades in a rate at 250 °C), and rev-vdW-DF2 by 0.30 eV (59%). A second check judged r²SCAN+rVV10's mean errors by pass marks that we fixed beforehand. Its measurements are mostly of small molecules, and its desorptions mostly of weakly bound ones, near 200 K. The 55 free-energy barriers to desorption from metals were 22% off, mostly too high, which passes, but is no better than guessing one value for all (rev-vdW-DF2 was 30% off, mostly too low, and misses). Without Au and Ag r²SCAN+rVV10's error is 32%, which would miss. The 31 on bare oxides and graphite were 18% off, which passes (rev-vdW-DF2 was 29% off, and misses). The 20 prefactors of desorption were 1.5 decades off, mostly too high, which only just passes, but is no better than guessing one value for all. The 16 free-energy barriers to a first reaction on metals were 26% off, mostly too low, which misses (rev-vdW-DF2 was 26% off, mostly too low, and misses). The 14 free-energy barriers to a layer's decomposition on metals were 51% off, mostly too high, which misses, and is no better than guessing one value for all (rev-vdW-DF2 was 50% off, and misses). The worst was four times too high, in a perfect layer that left its fragments no free site, and 3 more layers gave no value. The 10 chances that a precursor reacts at a collision were 4.2 decades off, too high in 8, which misses, and is no better than guessing one value for all (rev-vdW-DF2 was 4.0 decades off, too high in 8, and misses). About half of those references are our estimates from the dose that saturates a face, whereas the calculation is for its best site. The 12 chances that H₂ or CH₄ reacts at a collision with a metal were 1.6 decades off, too high in 12, which passes (rev-vdW-DF2 was 1.0 decades off, too high in 10, and passes). The 43 full layers' densities were 27% off, which misses. On metals the outcome was right for 42 of 43 molecules that react on heating, and 18 of 27 that leave whole, which misses. Another 5 of its slowest cases hadn't ended. No rate was checked for a precursor of Mo, Ru or Hf, on a native oxide, or for any precursor on a layer.", "In r²SCAN+rVV10, 39 bound states moved by 0.02 eV on average (1% of the binding), and by 0.2 eV at most. The tops of 34 fastest reactions moved by 0.11 eV (11% of the barrier): four were lower by 0.1 to 0.5 eV, and three were higher, the worst by 0.8 and 1.2 eV. Once a slower reaction's top fell by 0.5 eV, which made it the fastest. Both searches share their potentials and their rules for sites, so they can miss the same path.", "Outside the rates, energies are electronic ones, extrapolated to no smearing, with no zero-point, thermal or entropy terms and no spin–orbit coupling. They hold for this slab and coverage, and the slab's size wasn't varied for this case.", "The face is one ideal slab, without steps, defects or impurities other than any that its description names, and it carries one such molecule in each cell.", "These are calculated steps on ideal slabs, and no forecast of whether or where a film grows, even where the methods agree. A rule that we built on such steps called 22 of 50 published cases of selective deposition rightly (44%), where always saying “no selectivity” gets 25."], "doubts": ["The full, ordered layer is an idealised ending. It ends on a hexagonally stacked bilayer, which is one of this polytype's two sorts of terrace."], "binding": {"value": {"quantity": "adsorption energy, which is negative where it binds. With its sign turned it's the barrier to desorption, if none lies in the way of adsorption", "eV": {"r²SCAN+rVV10": -0.82, "HSE06-D3(BJ)": -0.85, "optB88-vdW": -1.05, "rev-vdW-DF2": -0.68, "ωB97M-V": -0.91}, "agreement": "The slab's 5 methods with dispersion agree on the sign, and span 0.37 eV, or 45% of r²SCAN+rVV10's value."}, "relaxed_poses_above_the_lowest_in_r²SCAN+rVV10_eV": "0.00, 0.01, 0.02, 0.07, 0.08, 0.28, 0.36. These are the relaxations' own energies, before any search for a lower magnetic state.", "held_by": "no bond or hydrogen bond, going by distances", "shortest_distances_Å": {"its H to the face's H": 2.07}, "states": {"the surface alone": {"bonded_neighbours_Å": {"H217": "O199 0.97", "H219": "O204 0.97"}, "bader_charges_e": {"H217": 0.63, "H219": 0.63}, "gap_eV": {"r²SCAN+rVV10": 2.78, "HSE06-D3(BJ)": 3.37}, "band_edges_from_the_vacuum_eV": {"r²SCAN+rVV10": {"highest_filled": -5.77, "lowest_empty": -2.99}, "HSE06-D3(BJ)": {"highest_filled": -6.27, "lowest_empty": -2.9}}, "dipole_e_Å": -1.56}, "the free molecule": {"bonded_neighbours_Å": {"Hf243": "N258 2.03, N246 2.04, N282 2.05, N270 2.05", "H272": "C268 1.09", "H287": "C281 1.10"}, "bader_charges_e": {"Hf243": 2.41, "H272": 0.0, "H287": -0.04}, "homo_lumo_gap_eV": {"r²SCAN+rVV10": 4.32, "HSE06-D3(BJ)": 4.78}}, "the bound molecule": {"bonded_neighbours_Å": {"H217": "O199 0.97", "H219": "O204 0.97", "Hf243": "N282 2.04, N258 2.04, N270 2.04, N246 2.04", "H272": "C268 1.09", "H287": "C281 1.10"}, "bader_charges_e": {"H217": 0.62, "H219": 0.62, "Hf243": 2.4, "H272": -0.01, "H287": -0.03, "sum over the atoms from the gas": 0.04}, "gap_eV": {"r²SCAN+rVV10": 1.65, "HSE06-D3(BJ)": 2.33}, "dipole_e_Å": -1.52}}, "vibrations": {"method": "r²SCAN+rVV10, harmonic, with imaginary wavenumbers written as negative", "moving_atoms": "C12H32HfN4", "zero_point_energy_less_the_reactants_eV": 0.05, "wavenumbers_per_cm": [3099, 3097, 3097, 3095, 3087, 3085, 3085, 3084, 3077, 3049, 3038, 3019, 3015, 3014, 3014, 3007, 3005, 3000, 2999, 2991, 2983, 2976, 2968, 2962, 2936, 2930, 2929, 2925, 2922, 2916, 2912, 2903, 1514, 1510, 1507, 1506, 1505, 1502, 1501, 1495, 1490, 1488, 1486, 1484, 1481, 1479, 1471, 1470, 1469, 1467, 1456, 1453, 1447, 1444, 1438, 1433, 1398, 1383, 1382, 1381, 1374, 1371, 1369, 1367, 1343, 1336, 1335, 1292, 1257, 1239, 1234, 1228, 1181, 1173, 1168, 1161, 1146, 1133, 1130, 1125, 1105, 1101, 1101, 1096, 1092, 1071, 1067, 1066, 1032, 1007, 995, 991, 902, 891, 888, 883, 818, 812, 802, 788, 579, 575, 558, 512, 439, 424, 415, 397, 333, 310, 305, 298, 294, 290, 269, 256, 253, 237, 232, 223, 216, 206, 196, 185, 170, 166, 160, 149, 142, 139, 121, 108, 104, 97, 91, 81, 77, 73, 66, 49, 40, 33, 32, 26, 20, 14, 9]}, "positions_Å": "O199 2.96 8.57 16.91; O204 -1.05 5.07 16.91; H217 3.77 8.86 17.36; H219 -0.21 5.31 17.33; Hf243 2.12 7.83 21.12; C244 -1.98 7.62 20.07; C245 -0.93 8.00 21.11; N246 0.30 8.57 20.56; C247 0.08 9.86 19.94; H248 -2.31 8.50 19.51; H249 -1.57 6.90 19.36; H250 -2.85 7.19 20.55; H251 -0.67 7.12 21.70; H252 -1.38 8.72 21.82; H253 -0.39 10.57 20.64; H254 1.03 10.29 19.61; H255 -0.58 9.81 19.06; C256 1.40 5.54 24.36; C257 2.46 6.55 23.93; N258 1.94 7.65 23.15; C259 1.25 8.64 23.95; H260 0.93 5.10 23.48; H261 0.62 6.01 24.97; H262 1.84 4.73 24.95; H263 2.98 6.93 24.82; H264 3.22 6.02 23.34; H265 0.39 8.21 24.50; H266 0.85 9.44 23.32; H267 1.91 9.10 24.70; C268 0.58 4.93 19.84; C269 2.08 4.78 19.96; N270 2.70 5.99 20.45; C271 4.13 5.82 20.66; H272 0.35 5.83 19.26; H273 0.11 5.05 20.82; H274 0.13 4.07 19.35; H275 2.32 3.95 20.65; H276 2.51 4.51 18.99; H277 4.57 6.72 21.11; H278 4.67 5.64 19.72; H279 4.34 4.98 21.34; C280 5.96 9.35 20.38; C281 4.57 9.23 19.74; N282 3.46 9.30 20.66; C283 3.34 10.58 21.32; H284 6.74 9.21 19.62; H285 6.09 8.59 21.15; H286 6.11 10.33 20.83; H287 4.52 8.27 19.20; H288 4.47 10.02 18.98; H289 3.30 11.40 20.59; H290 4.17 10.79 22.02; H291 2.42 10.63 21.91"}, "reactions": [{"sort": "exchange of its NEtMe with the face's O–H", "equation": "O–H* + Hf(NEtMe)₄ → O–Hf(NEtMe)₃* + HNEtMe", "reacting_bonds": {"where_the_path's_search_began": "at an OH bonded to one Si, with that group's own hydrogen, from a start that also touches an OH bonded to one Si", "bonds_to_form": ["H235–N246", "Hf243–O231"], "bonds_to_break": ["O231–H235"], "pairs_that_the_search_drew_together": ["Hf243–O199"], "bonds_free_to_break_or_stay": ["Hf243–N246"]}, "outcome": "One saddle was found on the path. The product has a lower form, which a learned potential found and DFT relaxed, and the way to it wasn't calculated.", "values": [{"quantity": "barrier, from the bound molecule to the highest saddle", "eV": {"r²SCAN+rVV10": 0.16, "HSE06-D3(BJ)": 0.17, "optB88-vdW": 0.13, "rev-vdW-DF2": 0.14, "ωB97M-V": 0.27}, "agreement": "The slab's 5 methods with dispersion span 0.14 eV, or 88% of r²SCAN+rVV10's value."}, {"quantity": "energy of the highest saddle, from the reactants apart", "eV": {"r²SCAN+rVV10": -0.66, "HSE06-D3(BJ)": -0.69, "optB88-vdW": -0.92, "rev-vdW-DF2": -0.54, "ωB97M-V": -0.64}, "agreement": "The slab's 5 methods with dispersion agree on the sign, and span 0.38 eV, or 58% of r²SCAN+rVV10's value."}, {"quantity": "energy of the path's last minimum, from the reactants apart. It lies near or above the products apart, and no barrier between the two is known", "eV": {"r²SCAN+rVV10": -1.51, "HSE06-D3(BJ)": -1.44, "optB88-vdW": -1.59, "rev-vdW-DF2": -1.18, "ωB97M-V": -1.59}, "agreement": "The slab's 5 methods with dispersion agree on the sign, and span 0.41 eV, or 27% of r²SCAN+rVV10's value."}, {"quantity": "reaction energy with the by-product in the gas, from the reactants apart", "eV": {"r²SCAN+rVV10": -1.43, "HSE06-D3(BJ)": -1.54, "optB88-vdW": -1.53, "rev-vdW-DF2": -1.23, "ωB97M-V": -1.57}, "agreement": "The slab's 5 methods with dispersion agree on the sign, and span 0.34 eV, or 24% of r²SCAN+rVV10's value."}, {"quantity": "the same, with the product in its settled form", "eV": {"r²SCAN+rVV10": -1.93, "HSE06-D3(BJ)": -1.94, "optB88-vdW": -1.94, "rev-vdW-DF2": -1.63, "ωB97M-V": -2.06}, "agreement": "The slab's 5 methods with dispersion agree on the sign, and span 0.43 eV, or 22% of r²SCAN+rVV10's value."}], "states": [{"state": "the path's start", "is": "a minimum", "energy_eV": -0.81, "lengths_Å": {"H235–N246": 2.37, "Hf243–O231": 3.35, "O231–H235": 0.98, "Hf243–O199": 4.24, "Hf243–N246": 2.06}, "bonded_neighbours_Å": {"O199": "H217 0.97, Si155 1.66", "O231": "H235 0.98, Si176 1.65", "H235": "O231 0.98", "Hf243": "N270 2.04, N282 2.04, N258 2.04, N246 2.06, C281 2.85", "N246": "C247 1.46, C245 1.46, Hf243 2.06"}, "bader_charges_e": {"O199": -1.46, "O231": -1.49, "H235": 0.64, "Hf243": 2.4, "N246": -1.25, "sum over the atoms from the gas": 0.08}, "gap_eV": {"r²SCAN+rVV10": 1.59, "HSE06-D3(BJ)": 2.25}, "dipole_e_Å": -1.44}, {"state": "the saddle", "is": "a saddle", "energy_eV": -0.66, "lengths_Å": {"H235–N246": 1.36, "Hf243–O231": 3.49, "O231–H235": 1.17, "Hf243–O199": 3.91, "Hf243–N246": 2.15}, "angles_deg": {"O231–H235–N246": 167, "Hf243–N246–H235": 102, "H235–O231–Hf243": 44, "N246–Hf243–O231": 46}, "imaginary_wavenumber_per_cm": 677, "bonded_neighbours_Å": {"O199": "H217 0.97, Si155 1.66", "O231": "H235 1.17, Si176 1.61", "H235": "O231 1.17", "Hf243": "N270 2.02, N258 2.03, N282 2.03, N246 2.15", "N246": "C247 1.47, C245 1.48, Hf243 2.15"}, "bader_charges_e": {"O199": -1.47, "O231": -1.53, "H235": 0.59, "Hf243": 2.39, "N246": -1.24}, "gap_eV": {"r²SCAN+rVV10": 2.49, "HSE06-D3(BJ)": 3.18}, "dipole_e_Å": -0.89}, {"state": "the path's end", "is": "a minimum", "energy_eV": -1.51, "lengths_Å": {"H235–N246": 1.03, "Hf243–O231": 2.18, "O231–H235": 2.49, "Hf243–O199": 3.86, "Hf243–N246": 2.28}, "bonded_neighbours_Å": {"O199": "H217 0.97, Si155 1.66", "O231": "Si176 1.62, Hf243 2.18", "H235": "N246 1.03", "Hf243": "N270 2.06, N282 2.08, N258 2.12, N246 2.28, O231 2.18, C281 2.82", "N246": "H235 1.03, C247 1.48, C245 1.49, Hf243 2.28"}, "bader_charges_e": {"O199": -1.46, "O231": -1.57, "H235": 0.48, "Hf243": 2.51, "N246": -1.17}, "gap_eV": {"r²SCAN+rVV10": 2.0, "HSE06-D3(BJ)": 2.66}, "dipole_e_Å": -1.03}, {"state": "the surface after the step", "is": "a minimum", "lengths_Å": {"Hf243–O231": 1.98, "Hf243–O199": 3.96}, "bonded_neighbours_Å": {"O199": "H217 0.97, Si155 1.66", "O231": "Si176 1.61, Hf243 1.98", "Hf243": "O231 1.98, N258 2.03, N282 2.04, N270 2.06"}, "bader_charges_e": {"O199": -1.46, "O231": -1.54, "Hf243": 2.5}, "gap_eV": {"r²SCAN+rVV10": 2.19, "HSE06-D3(BJ)": 2.87}, "band_edges_from_the_vacuum_eV": {"r²SCAN+rVV10": {"highest_filled": -4.79, "lowest_empty": -2.61}, "HSE06-D3(BJ)": {"highest_filled": -5.4, "lowest_empty": -2.53}}, "dipole_e_Å": -1.18}, {"state": "the leaving gas", "is": "a molecule of C₃H₉N", "lengths_Å": {"H235–N246": 1.01}, "bonded_neighbours_Å": {"H235": "N246 1.01", "N246": "H235 1.01, C247 1.45, C245 1.45"}, "bader_charges_e": {"H235": 0.33, "N246": -1.03}, "homo_lumo_gap_eV": {"r²SCAN+rVV10": 5.15, "HSE06-D3(BJ)": 5.6}}, {"state": "the settled product", "bonded_neighbours_Å": {"O199": "H217 0.97, Si155 1.66", "O231": "Si176 1.61, Hf243 2.06", "Hf243": "N270 2.05, N258 2.09, N282 2.12, O231 2.06, O208 2.42, O205 2.48"}, "bader_charges_e": {"O199": -1.46, "O231": -1.55, "Hf243": 2.56}, "gap_eV": {"r²SCAN+rVV10": 1.93, "HSE06-D3(BJ)": 2.6}, "dipole_e_Å": -1.48}], "vibrations_at_its_top": {"method": "r²SCAN+rVV10, harmonic, with imaginary wavenumbers written as negative", "moving_atoms": "C12H34HfN4O", "zero_point_energy_less_the_reactants_eV": -0.02, "wavenumbers_per_cm": [3628, 3100, 3099, 3096, 3094, 3090, 3090, 3089, 3084, 3083, 3073, 3071, 3065, 3060, 3053, 3045, 3044, 3033, 3029, 3025, 3017, 3016, 3014, 3009, 2998, 2988, 2986, 2973, 2970, 2966, 2950, 2944, 2937, 1530, 1520, 1508, 1505, 1502, 1500, 1498, 1496, 1492, 1489, 1485, 1484, 1482, 1476, 1475, 1473, 1473, 1468, 1464, 1462, 1449, 1443, 1440, 1438, 1426, 1404, 1388, 1386, 1385, 1383, 1370, 1364, 1357, 1353, 1338, 1336, 1333, 1330, 1240, 1235, 1227, 1212, 1171, 1164, 1153, 1132, 1127, 1126, 1123, 1120, 1103, 1096, 1095, 1094, 1074, 1071, 1067, 1059, 1036, 1005, 991, 986, 980, 899, 892, 873, 846, 823, 807, 790, 789, 707, 597, 574, 564, 555, 524, 497, 452, 443, 434, 357, 338, 315, 305, 303, 292, 288, 262, 254, 243, 240, 237, 232, 226, 222, 218, 207, 200, 193, 190, 173, 150, 147, 136, 128, 124, 111, 108, 85, 76, 72, 70, 64, 56, 48, 40, 39, 35, 26, 18, 17, -644]}, "positions_Å": {"the saddle": "Si155 3.02 8.70 15.27; Si176 4.00 11.62 15.37; O199 2.97 8.53 16.92; H217 3.77 8.81 17.39; O231 3.82 11.50 16.97; H235 4.15 11.90 18.01; Hf243 3.44 10.47 20.28; C244 3.61 14.09 20.87; C245 3.55 13.46 19.48; N246 4.30 12.20 19.33; C247 5.72 12.39 19.64; H248 3.33 13.39 21.66; H249 4.61 14.46 21.10; H250 2.93 14.95 20.91; H251 3.93 14.17 18.74; H252 2.51 13.26 19.20; H253 6.29 11.50 19.35; H254 6.14 13.22 19.07; H255 5.89 12.57 20.71; C256 2.34 9.98 24.11; C257 2.86 11.15 23.28; N258 3.81 10.76 22.25; C259 5.12 10.42 22.79; H260 3.15 9.46 24.63; H261 1.83 9.26 23.47; H262 1.63 10.33 24.86; H263 2.01 11.65 22.81; H264 3.33 11.89 23.95; H265 5.52 11.25 23.39; H266 5.83 10.22 21.98; H267 5.10 9.53 23.42; C268 -0.06 8.61 20.83; C269 0.54 9.41 19.68; N270 1.44 10.48 20.09; C271 0.70 11.68 20.46; H272 -0.59 9.26 21.53; H273 0.73 8.09 21.39; H274 -0.76 7.87 20.46; H275 1.09 8.73 19.02; H276 -0.26 9.84 19.07; H277 1.36 12.46 20.83; H278 -0.03 11.48 21.26; H279 0.15 12.08 19.60; C280 3.75 6.80 21.29; C281 3.64 7.50 19.93; N282 4.41 8.74 19.84; C283 5.84 8.50 19.85; H284 3.09 5.92 21.31; H285 3.45 7.48 22.09; H286 4.76 6.46 21.49; H287 2.58 7.73 19.75; H288 3.94 6.82 19.13; H289 6.14 7.84 19.03; H290 6.18 8.05 20.79; H291 6.40 9.43 19.71", "the surface after the step": "Si155 3.02 8.70 15.26; Si176 4.02 11.62 15.31; O199 3.04 8.55 16.92; H217 3.94 8.66 17.26; O231 4.02 11.61 16.92; Hf243 4.03 11.84 18.89; C256 4.94 13.30 22.40; C257 4.17 13.78 21.17; N258 4.79 13.43 19.89; C259 6.01 14.17 19.65; H260 5.93 13.76 22.46; H261 5.07 12.22 22.36; H262 4.40 13.56 23.31; H263 3.17 13.32 21.21; H264 4.01 14.86 21.22; H265 5.82 15.25 19.50; H266 6.53 13.80 18.77; H267 6.72 14.09 20.49; C268 1.48 9.90 21.26; C269 1.45 10.22 19.77; N270 2.07 11.49 19.41; C271 1.21 12.62 19.75; H272 0.92 10.64 21.84; H273 2.51 9.89 21.62; H274 1.03 8.93 21.46; H275 1.94 9.42 19.21; H276 0.40 10.22 19.42; H277 1.67 13.56 19.45; H278 1.00 12.68 20.82; H279 0.25 12.54 19.22; C280 5.04 8.43 21.21; C281 4.88 8.95 19.78; N282 5.23 10.36 19.61; C283 6.60 10.63 20.00; H284 4.61 7.43 21.29; H285 4.54 9.09 21.93; H286 6.09 8.36 21.49; H287 3.84 8.81 19.47; H288 5.49 8.33 19.11; H289 7.30 9.94 19.50; H290 6.76 10.54 21.08; H291 6.89 11.64 19.72"}}], "rates": {"about": "Rates are by transition-state theory, from each named method's energies on r²SCAN+rVV10's structures, with a value for each temperature. The spread is the range of the methods' logarithms. rev-vdW-DF2 and optB88-vdW are close kin, so their agreement shows little. Gases are ideal, with their translation, rigid rotation, symmetry number and spin. Calculated vibrations are r²SCAN+rVV10's harmonic ones, of the whole molecule and of the surface's light atoms that it engages. A small imaginary one counts as real, and any under 50 cm⁻¹ is raised to that. Every site is taken to cover 0.2 nm², to match the calculated one, to ignore its neighbours and to trap each molecule that strikes it while it's empty. Desorption follows from that by detailed balance. “At once” marks a constant over kT/h, about 10¹³ s⁻¹, where this theory fails and no spread is given. A reaction's rate is how fast an unreacted site is converted for good, if that were its only reaction. A product can fall back until its by-product leaves, or until a further step uses it up, which is assumed to take a second. Only the time that a site spends unreacted is counted, so a rate can exceed that step's. The rate includes the wait for a molecule, so it can't exceed the collisions, and methods that all reach that limit may still differ on the barrier. Tunnelling, other conformers and a weakly bound molecule's free gliding are left out, so the spread isn't the whole error. These are single steps on an ideal face, and not rates of growth.", "celsius": [150, 250, 350, 450], "gas_pressure_Pa": 10, "log10_collisions_with_a_site_per_second": [4.1, 4.1, 4.0, 4.0], "the_whole_molecule": {"vibrations": "calculated", "entropy_of_adsorption_J_per_mol_K_at_250_C_and_1_bar": -227, "desorption": {"log10_prefactor_per_second_at_250_C": 19.7, "arrhenius_activation_energy_eV_at_250_C": {"r²SCAN+rVV10": 0.7, "optB88-vdW": 0.93, "HSE06-D3(BJ)": 0.73, "ωB97M-V": 0.79}, "log10_rate_constant_per_second": {"r²SCAN+rVV10": [11.3, 12.9, "at once", "at once"], "rev-vdW-DF2": ["at once", "at once", "at once", "at once"], "optB88-vdW": [8.6, 10.8, 12.2, 13.2], "HSE06-D3(BJ)": [10.9, 12.6, "at once", "at once"], "ωB97M-V": [10.3, 12.1, "at once", "at once"]}}, "log10_share_of_sites_taken_if_it_did_not_react": {"r²SCAN+rVV10": [-7.2, -8.9, -10.0, -10.8], "rev-vdW-DF2": [-8.9, -10.2, -11.1, -11.7], "optB88-vdW": [-4.5, -6.7, -8.2, -9.2], "HSE06-D3(BJ)": [-6.8, -8.6, -9.7, -10.5], "ωB97M-V": [-6.2, -8.0, -9.3, -10.2], "spread": [4.4, 3.5, 2.9, 2.5]}}, "reactions": [{"equation": "O–H* + Hf(NEtMe)₄ → O–Hf(NEtMe)₃* + HNEtMe", "vibrations": "calculated", "over_its_transition_state_from_the_bound_molecule": {"log10_prefactor_per_second_at_250_C": 12.4, "arrhenius_activation_energy_eV_at_250_C": {"r²SCAN+rVV10": 0.1, "rev-vdW-DF2": 0.08, "optB88-vdW": 0.07, "HSE06-D3(BJ)": 0.1, "ωB97M-V": 0.2}, "log10_rate_constant_per_second": {"r²SCAN+rVV10": [11.3, 11.5, 11.6, 11.7], "rev-vdW-DF2": [11.5, 11.7, 11.8, 11.9], "optB88-vdW": [11.6, 11.8, 11.9, 11.9], "HSE06-D3(BJ)": [11.2, 11.4, 11.6, 11.7], "ωB97M-V": [10.0, 10.5, 10.8, 11.0], "spread": [1.6, 1.3, 1.1, 0.9]}}, "log10_reverse_rate_constant_per_second": {"r²SCAN+rVV10": [7.9, 9.6, 10.7, 11.6], "rev-vdW-DF2": [10.5, 11.7, 12.5, 13.1], "optB88-vdW": [10.0, 11.3, 12.1, 12.8], "HSE06-D3(BJ)": [9.1, 10.5, 11.5, 12.3], "ωB97M-V": [6.7, 8.6, 9.9, 10.8], "spread": [3.8, 3.1, 2.6, 2.3]}, "desorption_of_its_by_product": "at once", "log10_chance_that_a_colliding_molecule_reacts_before_it_leaves": {"r²SCAN+rVV10": [-0.3, -1.5, -2.4, -3.0], "rev-vdW-DF2": [-1.5, -2.6, -3.3, -3.8], "optB88-vdW": [0.0, 0.0, -0.5, -1.3], "HSE06-D3(BJ)": [-0.2, -1.2, -2.2, -2.8], "ωB97M-V": [-0.5, -1.6, -2.5, -3.1], "spread": [1.5, 2.6, 2.8, 2.5]}, "log10_rate_per_site_per_second": {"r²SCAN+rVV10": [3.8, 2.6, 1.7, 1.0], "rev-vdW-DF2": [2.6, 1.5, 0.7, 0.2], "optB88-vdW": [4.1, 4.0, 3.5, 2.7], "HSE06-D3(BJ)": [3.9, 2.8, 1.9, 1.2], "ωB97M-V": [3.6, 2.4, 1.5, 0.9], "spread": [1.5, 2.5, 2.8, 2.5]}}]}, "run_times": ["placing of the adsorbate's starts, by geometry alone: 20 s on 4 vCPUs (AMD EPYC).", "relaxations with a learned potential, and not DFT, 2 runs (291 atoms): 2 to 114 s each on one shared H100.", "anneals by molecular dynamics, and relaxations with a learned potential, and not DFT, 2 runs (278 to 291 atoms): 58 to 76 s each on one shared H100.", "search for poses with the learned potential PET-MAD-S 1.6.0 and D3 (291 atoms): 5,612 s on 16 vCPUs (Intel Xeon).", "r²SCAN+rVV10 relaxation, with the learned potential PET-MAD choosing the steps, 12 runs (242 to 291 atoms): 67 to 442 s each on 16 vCPUs (AMD EPYC, Intel Xeon).", "r²SCAN+rVV10 single point, with a search for lower electronic states, 9 runs (242 to 291 atoms): 113 to 690 s each on 16 vCPUs (AMD EPYC, Intel Xeon).", "r²SCAN+rVV10 relaxation of a molecule in the DFT code, with the learned potential PET-MAD choosing the steps (49 atoms): 53 s on 16 vCPUs (AMD EPYC).", "r²SCAN+rVV10 single point of a molecule in the DFT code, with a search for lower electronic states (49 atoms): 85 s on 16 vCPUs (AMD EPYC).", "search for the step's paths with the learned potential PET-MAD and D3(BJ) (291 atoms): 27,891 s on 16 vCPUs (AMD EPYC).", "first guesses at the step's saddles with the learned potential PET-MAD and D3(BJ) (291 atoms): 1,811 s on 16 vCPUs (Intel Xeon).", "searches for saddles and their ends with a learned potential, and not DFT, 3 runs (291 atoms): 66 to 810 s each on one shared H100.", "turning groups about their bonds, with no energies: 6 s on 4 vCPUs (Intel Xeon).", "checks of the proposed structures with the learned potential PET-MAD and D3(BJ) (291 atoms): 970 s on 8 vCPUs (AMD EPYC).", "r²SCAN+rVV10 search for saddles and their ends in the DFT code, with the learned potential PET-MAD choosing the steps (291 atoms): 3,568 s on 32 vCPUs (Intel Xeon).", "r²SCAN+rVV10 relaxation of a molecule in the DFT code, with the learned potential PET-MAD choosing the steps (13 atoms): 73 s on 8 vCPUs (Intel Xeon).", "r²SCAN+rVV10 single point of a molecule in the DFT code, with a search for lower electronic states (13 atoms): 78 s on 8 vCPUs (Intel Xeon).", "rev-vdW-DF2 single point, with a search for lower electronic states, 3 runs (242 to 291 atoms): 124 to 195 s each on 16 vCPUs (AMD EPYC, Intel Xeon).", "optB88-vdW single point, with a search for lower electronic states, 3 runs (242 to 291 atoms): 98 to 370 s each on 16 vCPUs (AMD EPYC, Intel Xeon).", "HSE06-D3(BJ) single point, with a search for lower electronic states, 3 runs (242 to 291 atoms): 581 to 1,706 s each on 16 vCPUs (AMD EPYC, Intel Xeon).", "a run of the DFT code that needed more memory, 4 runs (242 to 291 atoms): 754 to 1,987 s each on 16 vCPUs (AMD EPYC, Intel Xeon).", "ωB97M-V single point, with a search for lower electronic states, 3 runs (242 to 291 atoms): 1,916 to 4,122 s each on 32 vCPUs (Intel Xeon).", "rev-vdW-DF2 single point of a molecule in the DFT code, with a search for lower electronic states (49 atoms): 31 s on 16 vCPUs (AMD EPYC).", "optB88-vdW single point of a molecule in the DFT code, with a search for lower electronic states (49 atoms): 30 s on 16 vCPUs (AMD EPYC).", "HSE06-D3(BJ) single point of a molecule in the DFT code, with a search for lower electronic states (49 atoms): 14 s on one H200.", "ωB97M-V single point of a molecule in the DFT code, with a search for lower electronic states (49 atoms): 20 s on one H200.", "rev-vdW-DF2 single point of a molecule in the DFT code, with a search for lower electronic states (13 atoms): 40 s on 8 vCPUs (Intel Xeon).", "optB88-vdW single point of a molecule in the DFT code, with a search for lower electronic states (13 atoms): 45 s on 8 vCPUs (Intel Xeon).", "HSE06-D3(BJ) single point of a molecule in the DFT code, with a search for lower electronic states (13 atoms): 45 s on 8 vCPUs (Intel Xeon).", "ωB97M-V single point of a molecule in the DFT code, with a search for lower electronic states (13 atoms): 138 s on 8 vCPUs (Intel Xeon).", "rev-vdW-DF2 single points on 4 structures in the DFT code, with a search for lower electronic states (291 atoms): 1,323 s on 16 vCPUs (Intel Xeon).", "optB88-vdW single points on 4 structures in the DFT code, with a search for lower electronic states (291 atoms): 833 s on 16 vCPUs (Intel Xeon).", "HSE06-D3(BJ) single points on 4 structures in the DFT code, with a search for lower electronic states (291 atoms): 6,639 s on 16 vCPUs (Intel Xeon).", "ωB97M-V single points on 4 structures in the DFT code, with a search for lower electronic states (291 atoms): 11,517 s on 32 vCPUs (Intel Xeon).", "r²SCAN+rVV10 force constants by finite differences in the DFT code, 20 runs (49 to 291 atoms): 435 to 6,283 s each on 16 vCPUs (AMD EPYC, Intel Xeon).", "r²SCAN+rVV10 force constants by finite differences in the DFT code (13 atoms): 322 s on 8 vCPUs (AMD EPYC)."]}